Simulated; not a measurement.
{"formula": "MoS2", "space_group": "P6_3/mmc", "property": "point defect", "of": {"defect": "Nd on Mo's site"}, "method": {"name": "r²SCAN+rVV10 supercell at one k-point, searched from several starting structures in PBEsol, corrected for its size, and set against HSE06's band edges, with the energies of the states that are stable or nearly so from a larger supercell of 114 atoms, with the 4f electrons of Nd held in the core, as many as Nd³⁺ has", "program": "VASP 6.6.1, with our DFT code for the band edges and the permittivity, and pydefect 0.10.1 for the correction", "known_error": "This sort of defect wasn't checked systematically, but donors' levels deeper than 0.1 eV were 0.4 eV from measured ones on average, and anion vacancies' 0.6 eV; any level at which the 4f shell of Nd gains or loses an electron is missing, and so is any charge that needs one; formation energies were 0.5 eV off for Schottky and Frenkel pairs, nearly all in halides, and a like calculation of neutral oxygen vacancies was 0.8 eV off; those tests had no larger supercell."}, "notes": ["Charges from +1 to −1 were calculated, in a supercell of 54 atoms whose images lie 9.5 Å apart. There, at one mean-value k-point, away from Γ, VASP relaxed 15 defect structures with PBEsol, and then, with r²SCAN+rVV10, the best at each charge that the defect held. A relaxation stops, often at its first step in the second functional, once it is predicted to gain under 4 meV more in the first or 8 meV in the second, and that gain is counted. One that runs out of steps may have up to 50 meV left. The size correction (after Kumagai and Oba) uses a static permittivity of 5.6 to 14.8 by axis."], "caution": "Some of these results are doubtful; see the notes after them.", "values": {"host_band_gap_eV": 1.44, "stable_charges": [0, -1], "further_charges_may_be_stable": true, "transition_levels": [{"charges": "0/-1", "above_valence_band_eV": 0.15, "below_conduction_band_eV": 1.29}], "formation_energy_with_fermi_level_at_valence_band_top_eV": {"0": 5.13, "-1": 5.28}, "formation_energy_with_fermi_level_in_mid_gap_eV": null, "growth_for_these_energies": {"favours_the_defect": "most", "chemical_potentials_from_elements_at_0_K_eV": {"Nd": -5.58, "Mo": -2.34}, "in_equilibrium_with": ["solid NdS₂ from the Materials Project"]}, "unpaired_electrons_outside_4f_shells": {"0": 1, "-1": 0}}, "structure": {"cell": {"a": 3.176, "c": 12.514}, "sites": [["Mo", "2b", 0, 0, 0.25], ["S", "4f", "1/3", "2/3", 0.1258]], "relaxed_in": "r²SCAN+rVV10", "starting_structure": "a calculated one from the Materials Project"}, "ground_state": {"method": "r²SCAN+rVV10", "program": "our DFT code", "energy_above_hull_meV_per_atom": 5, "magnetic_order": "none"}, "notes_on_the_results": {"notes": ["The perfect crystal gains by a distortion that a defect or a carrier set off in another calculation, so it is probably unstable at 0 K, and these numbers are for the undistorted form.", "Aligned by the mean electrostatic potential, HSE06's valence-band top lies 0.28 eV below r²SCAN+rVV10's, and its conduction-band bottom 0.11 eV above r²SCAN+rVV10's, whose gap is 1.05 eV with the supercell's settings. Unless it is said below, a deep level stays put while those edges move, so its depth changes by that edge's shift.", "With r²SCAN+rVV10, VASP also relaxed the states that are stable or nearly so in a larger supercell, of 114 atoms whose images lie 13.8 Å apart, and corrected them likewise. That changed their energies by −0.50 eV at 0 and −0.67 eV at −1. The results include those changes, while the structures and any other state's energy are the first cell's. Counting from the valence-band top, the first cell alone gave (0/−1) at 0.31 eV. A still larger cell might move (0/−1) and the formation energy by up to as much again, either way.", "At a charge of −1, it has 6 S at 2.65 Å, where Mo had 6 S at 2.40 Å. At a charge of 0, with one unpaired electron and 79% of the atoms' spin on five Mo, it has 6 S at 2.65 Å, where Mo had 6 S at 2.40 Å.", "The 4f electrons of Nd are held in the core, so any band edge, level or trapping that they would bring is left out. Not every starting structure settled in the search for a distortion that traps a hole at a charge of −1, so a lower state at a charge of 0 may have been missed.", "These numbers aren't settled, and are only for information. With the Fermi level at the valence-band top, the formation energy came out at 6.39 eV at a charge of +1. In mid-gap the formation energy came out at 4.56 eV.", "No charge more negative than −1 was calculated, though it may reach one, so a level may be missing, and the formation energy too high. This Nd has three valence electrons fewer than the Mo that it replaces, so the defect could take electrons as far as a charge of −3, and may well have further acceptor levels. At a charge of 0 and −1 the larger supercell changed the energy by far more than is usual, so the two cells may have relaxed to different structures, and the energies and levels there are less sure. Only the nearest neighbours are listed, so longer bonds may be left out.", "The remaining notes are on the crystal's structure and ground state.", "The crystal lies 5 meV per atom above another structure of this formula, a measured one (COD 1531960) in space group P6_3/mmc too but with its atoms arranged differently.", "At its size, the gap in r²SCAN+rVV10 is typically 20 to 40% too narrow, by our tests, and can be under half the real one."]}, "run_times": {"this_property": ["Our DFT code, r²SCAN single point, 2 runs (6 atoms): 3 s (98 k-points) and 3 s (432 k-points) on 4 vCPUs.", "Our DFT code, r²SCAN single point with band energies, 4 runs (6 atoms): from 3 s (98 k-points, bands at 6 k-points) to 6 s (243 k-points, bands at 4 k-points) on 4 vCPUs, summing to 18 s.", "Our DFT code, HSE06 single point with band energies (6 atoms, 243 k-points, bands at 3 k-points): 27 s on 16 vCPUs (AMD EPYC).", "Our DFT code, r²SCAN DFPT Γ-point phonons, permittivity and Born charges with their ground state (6 atoms, 243 k-points, 243-point k-mesh for the density and further k-points of its own for the field's response): 13 s on 16 vCPUs (AMD EPYC).", "pydefect, finite-size charge corrections, 15 runs: 2 to 4 s each on 4 vCPUs (Intel Xeon), summing to 48 s.", "Its runs, timed or not, include those on the perfect crystal, and any on an element, but not those behind its hull of competing phases."]}}